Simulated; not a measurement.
{"material": "amorphous SiO₂/largely crystalline HfO₂ with an oxide layer of 50% Al and 50% Ge", "family": "dipole layers between amorphous silica and largely crystalline hafnia", "design": {"dopant": "Ge", "codopant": "Al", "share": 50}, "added_cations_1e14_per_cm2": {"Al": 3.63, "Ge": 3.63}, "method": "Learned potentials made this structure. NEP89 quenched the two films, and PET-MAD relaxed them, and then, with every mass set to 25 u, melted the middle of the stack at 5000 K, held it at 3200 K for 4.5 ps, cooled it to 1400 K in 9 ps and then to 100 K, and relaxed it. r²SCAN at 500 eV (PAW, Γ point, dipole correction) then relaxed it for up to 12 steps, towards 0.12 eV/Å. Atoms tagged 0 stayed where the potentials put them, and those tagged 2 moved as one body. The undoped stacks' and crystalline oxides' values were calculated beforehand in the DFT code, with the same PAW files. A threshold shift is the vacuum step of a blank, which is the same stack with a layer of HfO₂, less this stack's.", "check_against_measurements": "This method missed its check: for six elements, differences between mean shifts were 0.32 V off, where 0.25 was allowed and predicting no change gives 0.44. That supports a large change's direction, and not its size. The other quantities are unchecked. Measured with Al alone, in other stacks: +40 mV for each 10¹⁴/cm² (Suarez-Segovia et al., IEEE Electron Device Letters), and +0.12 V for 0.56 nm of its oxide (Zheng et al., IEEE Transactions on Electron Devices, 2022). No measured shift was compared for Ge.", "limits": "There is no silicon channel, gate metal or fixed charge, and the layer was put at the interface by hand. The potentials have no explicit long-range electrostatics. PET-MAD's energies favour large dipoles more than r²SCAN's do, so it probably exaggerates differences between layers. The slab's free faces can set its gap. The melt's height is fixed by an assumed volume for each oxide, which the added thickness mostly repeats.", "note": "This is one small glass. Its step scatters from glass to glass by 0.6 to 1.2 V, depending on the layer, so only the mean of many is a prediction. A state's shares are as the DFT code divides it among the atoms, and another division would give other shares.", "zero_of_the_shifts": "The blank only adds HfO₂ to HfO₂, which should shift nothing, yet its vacuum step lies 0.26 ± 0.05 V from that of the stack with no layer, for an unknown cause. So the zero of these shifts is unsure by about that much, and those from the blank were mostly more negative than the measured ones.", "threshold_shift_of_all_cells_V": {"mean": 0.237, "standard_error": 0.084, "cells": 124, "mean_from_the_stack_with_no_layer": 0.502}, "r2SCAN": {"vacuum_step_hafnia_less_silica_eV": -1.568, "slab_gap_eV": 4.056, "highest_filled_state_shares": {"O": 0.96, "Si": 0.0, "Hf": 0.04, "Al": 0.0, "Ge": 0.0}, "lowest_empty_state_shares": {"O": 0.52, "Si": 0.02, "Hf": 0.19, "Al": 0.05, "Ge": 0.23}, "threshold_shift_V": 0.397, "largest_force_left_eV_per_angstrom": 0.114, "dopants": {"Al": {"effective_coordination_number": 3.78, "oxygen_bond_angstrom": 1.774, "share_of_its_oxygens_on_Si": 0.44, "share_of_its_oxygens_on_Hf": 0.38}, "Ge": {"effective_coordination_number": 4.04, "oxygen_bond_angstrom": 1.775, "share_of_its_oxygens_on_Si": 0.27, "share_of_its_oxygens_on_Hf": 0.47}}, "Si_O_Si_bridges": 43, "oxygens_on_one_Si": 10, "O_O_bonds": 0}, "structure_from_the_learned_potentials": {"cell_angstrom": [10.5, 10.5, 29.0], "elements": "O O O O O Si Si O O O O O O O Si O O Si O O O Si Si Si Si O O Si O O O Si O Si O O O O O O O Si O O O Si O Si O O Si Si O O Si O Si O O Si Si O O O Si O Si O O Si O Si Hf Hf Hf Hf Hf O O O O Hf O O Hf O Hf Hf Hf O O O O Hf O Hf O O O O O O O O O O O O O O O Hf Hf O Hf O Hf O O O Hf O Hf O O O O Hf O Hf O Hf Hf Hf O O O O O O O O O Hf O O O O Al O O O Ge O Ge O O O Ge Al O Al O O Ge Al", "tags": "1110111100111110000111101000101100000110110110000100000100101100011000012121212121222121221112221112222122112112122122121111221111112122122122111111111111111111111111", "positions_angstrom": [[3.918, 8.834, 12.406], [2.527, 7.583, 10.547], [2.167, 4.697, 10.19], [6.349, 4.383, 5.877], [6.976, 8.931, 9.475], [3.482, 7.383, 11.848], [1.853, 3.735, 11.473], [4.817, 6.538, 11.531], [3.03, 7.819, 6.23], [0.044, 4.913, 8.608], [10.356, 0.402, 9.923], [8.294, 3.196, 12.38], [10.043, 1.298, 12.332], [6.91, 4.965, 11.321], [3.213, 10.251, 12.076], [4.617, 9.996, 6.398], [5.6, 1.878, 5.884], [1.66, 4.864, 8.664], [2.139, 3.711, 7.632], [0.762, 4.24, 12.502], [7.867, 9.797, 12.04], [6.97, 3.403, 11.487], [2.484, 8.876, 9.556], [7.954, 4.515, 6.142], [6.305, 6.364, 10.932], [3.749, 8.804, 8.578], [10.024, 2.492, 7.563], [2.183, 3.877, 6.011], [6.798, 2.73, 10.001], [4.959, 3.397, 7.957], [2.089, 0.195, 13.102], [10.357, 1.782, 10.691], [3.728, 3.622, 5.581], [8.817, 10.15, 6.278], [9.662, 0.844, 5.546], [1.021, 2.878, 5.416], [1.15, 9.013, 8.576], [5.747, 2.925, 12.411], [6.282, 6.433, 9.318], [2.187, 6.271, 8.069], [1.345, 2.349, 10.78], [4.363, 2.376, 11.817], [5.723, 0.973, 8.356], [9.406, 8.566, 10.093], [2.634, 10.159, 10.542], [6.803, 7.678, 8.428], [1.872, 5.429, 5.602], [10.202, 9.527, 9.06], [5.679, 7.827, 7.259], [4.366, 0.845, 12.265], [5.149, 3.364, 6.329], [10.038, 2.383, 5.935], [9.385, 9.998, 7.779], [8.171, 4.303, 7.757], [5.798, 0.552, 6.774], [4.275, 2.368, 10.193], [9.48, 3.697, 8.505], [8.848, 3.365, 5.395], [1.052, 8.406, 17.842], [4.233, 8.568, 7.064], [7.94, 8.757, 10.822], [9.429, 2.929, 9.969], [7.244, 10.468, 6.394], [8.555, 5.945, 5.625], [9.135, 7.288, 6.344], [3.195, 3.368, 12.303], [5.466, 2.375, 9.117], [8.223, 7.359, 7.703], [0.26, 7.228, 6.522], [1.817, 6.752, 6.557], [8.934, 8.699, 5.543], [10.18, 7.794, 13.907], [0.897, 1.351, 23.168], [5.103, 4.854, 19.447], [3.492, 3.101, 22.084], [10.185, 8.28, 19.497], [8.74, 6.601, 22.06], [3.744, 3.182, 19.866], [2.375, 4.85, 21.788], [8.94, 4.815, 17.959], [7.62, 4.852, 21.776], [2.444, 3.295, 18.068], [4.862, 3.105, 23.557], [7.304, 10.096, 23.594], [6.156, 1.35, 23.18], [9.043, 10.077, 19.854], [3.492, 6.603, 22.081], [7.65, 3.12, 18.304], [8.738, 10.101, 22.059], [2.049, 3.099, 23.605], [6.415, 1.543, 17.786], [3.776, 10.158, 19.976], [6.138, 9.013, 14.431], [6.157, 4.851, 23.177], [10.107, 3.101, 23.535], [0.901, 4.849, 23.17], [1.57, 2.684, 16.378], [5.754, 9.037, 17.245], [3.496, 8.377, 18.189], [4.902, 1.357, 21.598], [4.902, 8.351, 21.597], [7.306, 6.601, 23.591], [2.047, 6.602, 23.597], [6.221, 6.797, 19.267], [7.621, 8.35, 21.773], [10.149, 1.354, 21.579], [9.364, 2.14, 17.476], [8.966, 3.005, 19.907], [10.15, 8.355, 21.58], [3.424, 1.348, 18.069], [6.251, 10.133, 19.414], [6.158, 8.349, 23.175], [7.669, 6.406, 17.902], [7.305, 3.102, 23.593], [0.901, 8.352, 23.168], [3.758, 6.568, 19.972], [3.49, 10.104, 22.08], [4.861, 10.104, 23.552], [6.445, 4.655, 17.887], [2.046, 10.102, 23.601], [2.374, 10.075, 18.404], [9.12, 7.858, 17.712], [5.023, 1.434, 19.458], [1.067, 10.162, 19.846], [10.108, 6.602, 23.535], [4.861, 6.603, 23.557], [1.685, 5.34, 15.147], [5.077, 8.47, 19.45], [8.964, 8.643, 14.683], [2.407, 6.618, 18.429], [6.718, 6.787, 16.195], [10.321, 4.839, 19.442], [8.738, 3.102, 22.06], [10.216, 1.22, 19.395], [2.374, 1.354, 21.785], [10.149, 4.85, 21.582], [6.251, 3.083, 19.819], [2.376, 8.355, 21.787], [4.9, 4.856, 21.597], [0.996, 6.663, 19.831], [10.105, 10.107, 23.534], [7.62, 1.351, 21.782], [0.978, 2.892, 19.386], [10.005, 9.259, 16.463], [0.964, 8.003, 15.033], [0.055, 8.834, 12.743], [3.869, 7.414, 15.588], [0.603, 0.407, 17.453], [0.435, 10.465, 13.267], [7.887, 0.914, 14.233], [0.004, 0.442, 14.986], [3.692, 4.972, 17.969], [2.416, 6.857, 14.739], [1.205, 5.004, 17.987], [5.602, 8.043, 15.746], [9.908, 3.083, 14.708], [7.399, 7.393, 11.52], [8.959, 6.572, 19.911], [0.084, 1.842, 16.174], [7.609, 9.703, 13.794], [9.912, 6.235, 13.799], [6.896, 10.333, 17.721], [8.413, 10.204, 16.937], [2.622, 6.676, 13.017], [8.904, 2.103, 13.552], [0.356, 4.764, 14.089]]}, "structure_after_r2SCAN": {"cell_angstrom": [10.5, 10.5, 29.0], "elements": "O O O O O Si Si O O O O O O O Si O O Si O O O Si Si Si Si O O Si O O O Si O Si O O O O O O O Si O O O Si O Si O O Si Si O O Si O Si O O Si Si O O O Si O Si O O Si O Si Hf Hf Hf Hf Hf O O O O Hf O O Hf O Hf Hf Hf O O O O Hf O Hf O O O O O O O O O O O O O O O Hf Hf O Hf O Hf O O O Hf O Hf O O O O Hf O Hf O Hf Hf Hf O O O O O O O O O Hf O O O O Al O O O Ge O Ge O O O Ge Al O Al O O Ge Al", "tags": "1110111100111110000111101000101100000110110110000100000100101100011000012121212121222121221112221112222122112112122122121111221111112122122122111111111111111111111111", "positions_angstrom": [[3.775, 8.764, 12.441], [2.477, 7.565, 10.486], [2.163, 4.687, 10.192], [6.349, 4.383, 5.877], [6.92, 8.959, 9.431], [3.4, 7.332, 11.791], [1.81, 3.704, 11.448], [4.771, 6.557, 11.479], [3.03, 7.819, 6.23], [0.044, 4.913, 8.608], [10.366, 0.392, 9.907], [8.227, 3.183, 12.293], [9.963, 1.28, 12.25], [6.856, 5.014, 11.41], [3.133, 10.207, 12.097], [4.617, 9.996, 6.398], [5.6, 1.878, 5.884], [1.66, 4.864, 8.664], [2.139, 3.711, 7.632], [0.667, 4.162, 12.441], [7.746, 9.891, 11.927], [6.883, 3.444, 11.467], [2.476, 8.878, 9.537], [7.954, 4.515, 6.142], [6.279, 6.396, 10.938], [3.749, 8.804, 8.578], [10.024, 2.492, 7.563], [2.183, 3.877, 6.011], [6.736, 2.812, 9.972], [4.959, 3.397, 7.957], [1.967, 0.121, 13.09], [10.332, 1.782, 10.646], [3.728, 3.622, 5.581], [8.817, 10.15, 6.278], [9.662, 0.844, 5.546], [1.021, 2.878, 5.416], [1.15, 9.013, 8.576], [5.677, 2.911, 12.379], [6.314, 6.428, 9.324], [2.187, 6.271, 8.069], [1.325, 2.329, 10.72], [4.298, 2.325, 11.816], [5.723, 0.973, 8.356], [9.352, 8.576, 10.056], [2.619, 10.14, 10.544], [6.803, 7.678, 8.428], [1.872, 5.429, 5.602], [10.202, 9.527, 9.06], [5.679, 7.827, 7.259], [4.284, 0.803, 12.309], [5.149, 3.364, 6.329], [10.038, 2.383, 5.935], [9.385, 9.998, 7.779], [8.171, 4.303, 7.757], [5.798, 0.552, 6.774], [4.236, 2.294, 10.191], [9.48, 3.697, 8.505], [8.848, 3.365, 5.395], [0.664, 8.318, 17.601], [4.233, 8.568, 7.064], [7.886, 8.806, 10.763], [9.394, 2.922, 9.951], [7.244, 10.468, 6.394], [8.555, 5.945, 5.625], [9.135, 7.288, 6.344], [3.127, 3.312, 12.303], [5.424, 2.367, 9.113], [8.223, 7.359, 7.703], [0.26, 7.228, 6.522], [1.817, 6.752, 6.557], [8.934, 8.699, 5.543], [9.996, 7.731, 13.695], [0.493, 1.239, 22.904], [4.731, 4.759, 19.186], [3.088, 2.989, 21.819], [9.796, 8.167, 19.245], [8.336, 6.489, 21.795], [3.37, 3.075, 19.618], [1.971, 4.738, 21.523], [8.574, 4.714, 17.688], [7.216, 4.74, 21.511], [2.099, 3.192, 17.857], [4.458, 2.993, 23.292], [6.9, 9.984, 23.329], [5.752, 1.238, 22.915], [8.646, 9.972, 19.572], [3.088, 6.491, 21.816], [7.271, 3.016, 18.028], [8.334, 9.989, 21.794], [1.645, 2.987, 23.34], [6.069, 1.406, 17.55], [3.396, 10.036, 19.72], [5.94, 9.028, 14.289], [5.753, 4.739, 22.912], [9.703, 2.989, 23.27], [0.497, 4.737, 22.906], [1.303, 2.574, 16.147], [5.468, 8.882, 17.066], [3.115, 8.268, 17.922], [4.498, 1.245, 21.333], [4.498, 8.239, 21.332], [6.902, 6.489, 23.326], [1.643, 6.49, 23.332], [5.832, 6.678, 19.02], [7.217, 8.238, 21.508], [9.745, 1.242, 21.314], [9.024, 2.056, 17.236], [8.572, 2.906, 19.644], [9.746, 8.243, 21.316], [3.068, 1.233, 17.839], [5.878, 10.025, 19.205], [5.754, 8.237, 22.91], [7.304, 6.298, 17.656], [6.901, 2.99, 23.328], [0.497, 8.24, 22.903], [3.359, 6.459, 19.708], [3.086, 9.992, 21.815], [4.457, 9.992, 23.287], [6.074, 4.555, 17.63], [1.642, 9.99, 23.336], [2.003, 9.97, 18.172], [8.734, 7.773, 17.476], [4.662, 1.318, 19.202], [0.689, 10.048, 19.612], [9.704, 6.49, 23.27], [4.457, 6.491, 23.292], [1.468, 5.321, 15.056], [4.695, 8.358, 19.183], [8.747, 8.565, 14.442], [2.018, 6.508, 18.17], [6.439, 6.671, 15.904], [9.93, 4.714, 19.184], [8.334, 2.99, 21.796], [9.842, 1.113, 19.15], [1.97, 1.242, 21.52], [9.745, 4.738, 21.318], [5.87, 2.981, 19.547], [1.972, 8.243, 21.522], [4.496, 4.744, 21.333], [0.6, 6.555, 19.562], [9.701, 9.995, 23.269], [7.216, 1.239, 21.517], [0.602, 2.772, 19.144], [9.663, 9.175, 16.248], [0.768, 7.96, 14.819], [-0.096, 8.788, 12.558], [3.644, 7.388, 15.374], [0.253, 0.332, 17.24], [0.304, 10.396, 13.133], [7.668, 0.914, 14.105], [-0.266, 0.371, 14.791], [3.329, 4.871, 17.714], [2.203, 6.807, 14.559], [0.835, 4.871, 17.768], [5.361, 7.972, 15.515], [9.699, 3.04, 14.59], [7.351, 7.46, 11.509], [8.558, 6.455, 19.651], [-0.202, 1.762, 15.99], [7.411, 9.706, 13.659], [9.742, 6.166, 13.625], [6.577, 10.209, 17.532], [8.057, 10.104, 16.672], [2.504, 6.53, 12.869], [8.756, 2.03, 13.426], [0.166, 4.697, 13.986]]}, "run_times": ["melt and quench of 2 cells with the learned potential PET-MAD, 64 runs (166 atoms): 2,075 to 5,449 s each on 4 vCPUs (AMD EPYC, Intel Xeon).", "r²SCAN relaxation, 128 runs (166 atoms): 101 to 726 s each on 16 vCPUs (AMD EPYC, Intel Xeon).", "HSE06 single point, 4 runs (166 atoms): 355 to 490 s each on 16 vCPUs (AMD EPYC)."]}